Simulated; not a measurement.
{"fragment": "CH2C(C)CH", "formula": "C4H3", "face": "ε-TaN(10-11)", "about": "Part of a network of reactions for the thermal atomic layer deposition of TaN on itself. The slab was cut from the crystal at rev-vdW-DF2's lattice (a = 5.210, c = 2.913 Å), and is 9.2 Å thick, with its lowest 58% of atoms held and N outermost. In rev-vdW-DF2 it had the lowest surface energy of 12 endings with the film's own formula, of 4 low-index faces that aren't polar, each in its smallest cell. In rev-vdW-DF2's tests of this slab with Cl, CO and an adatom, a finer k-mesh than the energies' moved an energy of adsorption by up to 0.02 eV (0.7%), a wider cell (where the site was the same) by 0.006 eV (0.3%), and more held layers by 0.03 eV (1.1%), where the percentages are of those energies' mean size. Vibrations are taken on a rigid slab, so by the reduced mass the stretch of a bond to one of its N, other than H's, can be a quarter or more too low. The film is taken to be this form of the crystal, though it may grow in another, or be amorphous.", "method": "Plane-wave PAW DFT. rev-vdW-DF2 made the structures and vibrations, from starts that learned potentials proposed, and r²SCAN+rVV10, optB88-vdW and RPBE are single points on those structures. optB88-vdW is close kin to rev-vdW-DF2, so their agreement shows little, and RPBE has no dispersion, so it binds large fragments too weakly. A star marks what is adsorbed. Each fragment is alone in its cell on a clean face, where a film that grows is crowded and rough. Energies are electronic, with no zero-point energy unless they say so. The slab is Ta48N48, with its lowest 56 atoms held, in a cell of 1.12 nm² by 25 Å, with a dipole correction. Its k-mesh is 2×2 shifted for structures and 3×3 shifted for energies, which are extrapolated from a Gaussian smearing of 0.2 eV. Each energy had a search for lower electronic states. rev-vdW-DF2's also tested for a magnet, and the other methods have spin only where it found one. Free molecules and solids were relaxed in rev-vdW-DF2 too, in cells and meshes of their own, and each method has one cutoff for them and the slab. Atoms count as bonded within 1.22 times the sum of their covalent radii plus 0.1 Å, and hollows of different stacking aren't told apart. Wavenumbers are with the slab held still, so by the reduced mass the stretch of a bond to one of its atoms is too low, by up to about half where that atom is much the lighter.", "search": "The learned potential PET-MAD relaxed 112 starts, which were made by docking it at random sites. It then tried 64 changes to the lowest. Another learned potential relaxed 144 more starts. DFT relaxed 5 of the proposed structures.", "known_errors": ["Against 9 binding energies of H, O and small molecules on Ru, Rh and Ir, derived from measurements, the mean absolute error was 0.33 eV (29% of the mean size) in rev-vdW-DF2, 0.49 (43%) in r²SCAN+rVV10, 0.33 (29%) in optB88-vdW and 0.29 (25%) in RPBE. In rev-vdW-DF2, all of them were too strong. RPBE's error is mostly that of NH₃ and two alkanes, which it binds too weakly or not at all. In rev-vdW-DF2, 7 differences between them of over 0.2 eV (0.61 on average) were 25% off, and 100% had the right sign. So rev-vdW-DF2 missed our pass mark (0.2 eV and 25%, with differences under 50% off and 85% right in sign). Trends between faces are barely tested. No measured case had a halogen, a precursor or a large ligand, or was on Mo or a compound.", "A random 75 early fragments were searched again, about three times as hard and from another seed. In rev-vdW-DF2 that found a state over 0.1 eV lower (3% of a mean formation energy) in 6 of them, by at most 0.8 eV. The larger ones among them had had about 50 to 65 starts on PET-MAD, where later ones have 112."], "first_starts_that_became_something_else_on_PET-MAD": {"cyclo[C(CH2)CCH]*": 29, "CH2CCHC*": 8, "cyclo[C(C)CH2CH]*": 7, "cyclo[C(CH)CCH2]*": 5, "others": 2}, "formation_energy_eV": {"reaction": "4 CH4(g) → CH2C(C)CH* + 6.5 H2(g)", "rev-vdW-DF2": 3.97, "r²SCAN+rVV10": 4.41, "optB88-vdW": 3.97, "RPBE": 5.39, "range": "1.42 eV, 32% of their mean size (0.44 eV without RPBE)", "signs": "agree"}, "in_rev-vdW-DF2": {"bonded": "C to 3 Ta; C to 1 Ta (×2); C to 1 N and 1 Ta", "bonds_to_the_slab_Å": {"C1–Ta(s)": [2.13, 2.15, 2.47], "C2–Ta(s)": [2.45], "C3–N(s)": [1.4], "C3–Ta(s)": [2.33], "C5–Ta(s)": [2.27]}, "own_bonds_Å": {"C1–C2": 1.43, "C2–C3": 1.43, "C3–H4": 1.09, "C2–C5": 1.49, "C5–H6": 1.1, "C5–H7": 1.1}, "bader_charge_e": -1.14, "bader_charges_e": {"C1": -0.95, "C2": -0.13, "C3": 0.24, "H4": 0.04, "C5": -0.38, "H6": 0.03, "H7": 0.01}, "work_function_eV": {"clean": 4.28, "with_it": 4.34}, "d_band_centre_of_the_bonded_atoms_when_clean_eV": 0.9, "largest_move_of_a_slab_atom_Å": 0.31, "wavenumbers_cm-1": "199 312 378 409 431 472 565 597 666 811 860 933 954 1020 1175 1280 1335 1389 2964 3026 3074", "poses_and_their_eV_above_it_on_the_structures_mesh": [["C to 3 Ta; C to 1 Ta (×2); C to 1 N and 1 Ta", 0.0], ["C to 3 Ta; C to 1 N and 1 Ta", 0.17], ["C to 3 Ta; C to 2 Ta; C to 1 N and 1 Ta; C to 1 Ta", 0.36], ["C to 1 N and 2 Ta; C to 1 Ta (×2); C to 2 Ta", 0.48]], "structure_Å": "C1 0.00 0.00 0.41; C2 0.98 0.79 1.10; C3 2.25 0.14 1.04; H4 3.16 0.52 1.50; C5 0.61 2.13 1.63; H6 -0.36 2.08 2.16; H7 1.37 2.60 2.28; Ta(s) 1.79 0.57 -1.20; Ta(s) -1.68 0.48 -0.82; Ta(s) 0.45 -1.89 -0.50; N(s) 2.29 -1.04 0.29; Ta(s) 0.54 3.11 -0.41"}, "run_times": ["a search for a fragment's poses with the learned potential PET-MAD (103 atoms): 616 s on 16 vCPUs (Intel Xeon).", "relaxations with a learned potential, and not DFT (103 atoms): 23 s on one shared H100.", "rev-vdW-DF2 relaxation of a slab, 6 runs (96 to 103 atoms): 72 to 393 s each on 16 vCPUs (AMD EPYC, Intel Xeon).", "rev-vdW-DF2 single point on a slab, with a search for lower electronic states, 3 runs (96 to 103 atoms): 51 to 1,805 s each on 16 vCPUs (Intel Xeon).", "r²SCAN+rVV10 single point on a slab, with a search for lower electronic states, 2 runs (96 to 103 atoms): 209 to 514 s each on 16 vCPUs (AMD EPYC, Intel Xeon).", "optB88-vdW single point on a slab, with a search for lower electronic states, 2 runs (96 to 103 atoms): 78 to 332 s each on 16 vCPUs (AMD EPYC, Intel Xeon).", "RPBE single point on a slab, with a search for lower electronic states, 2 runs (96 to 103 atoms): 108 to 153 s each on 16 vCPUs (Intel Xeon).", "rev-vdW-DF2 force constants of an adsorbate by finite differences in the DFT code, 2 runs (103 atoms): 397 to 1,826 s each on 16 vCPUs (AMD EPYC, Intel Xeon)."]}